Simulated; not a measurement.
{"material": "amorphous Al₂O₃ on InSb", "family": "amorphous insulators on silicon, germanium and other cubic channels", "design": {"channel": "InSb", "host": "Al", "guest": null, "share": 0.2, "nitrogen": 0}, "what": "one periodic stack of amorphous Al₂O₃ and InSb(001), with two interfaces", "formula": "Al86In48O141Sb40", "method": "A stack is periodic, with two abrupt interfaces on InSb(001), and has no native oxide, interlayer, hydrogen or fixed charge. Both of the channel's faces end in In. The insulator has just enough extra anions to take the electrons of the faces' cut bonds. The insulator was melted and quenched between the faces by the learned potential PET-MAD, with every mass set to 25 u, under restraints that keep the channel whole, its back bonds free of anions, the anions apart and the film unpolarised. Then r²SCAN relaxed it for up to about eight steps at one k-point, with the channel's inner planes held, and lined up the two sides by the potentials at their atoms. The insulator's edges are medians over 6 cells of the glass alone, which PET-MAD quenched and r²SCAN relaxed. They are from PBE0 with 1/ε∞ of exact exchange, in one snapshot of PET-MAD's zero-point and 300 K vibrations. The channel's edges are HSE06's at r²SCAN's lattice, with the valence edge raised as spin–orbit coupling raises r²SCAN's. The code is our DFT code, but for the channel's lattice and spin–orbit shift and the glass's ε∞, which are VASP's.", "check_against_measurements": {"summary": "This method failed its check, against internal photoemission from one group on 12 channels and photoemission from seven groups on silicon. Between channels, a change in the insulator's conduction edge over the channel's valence edge was 0.68 eV off (root mean square), where 0.5 was allowed and predicting no change gives 0.70. A change of insulator was 0.69 eV off for electrons, against 0.64, and 0.87 for holes, against 0.92. Without silica, both were about twice as far off as predicting no change. Against internal photoemission, the conduction edges of insulators other than silica lay 0.5 eV too low on silicon, on average, and 0.5 eV too high on germanium. Barriers for holes were 0.7 eV too high on average, and Al₂O₃'s and HfO₂'s on silicon 0.9 to 2.3 eV too high. Nine of the alloy channels weren't compared, SiGe among them. The channel's gap, which the barrier for electrons subtracts, is unchecked, as are the density, the permittivity and the bonds.", "properties": {}}, "caveats": ["The potential feels no long-range field, and it sets where the ions near the interface end up, and so the interface's dipole. Melting eight pairs again in r²SCAN moved their mean barriers by up to 0.7 eV, and the standard errors leave that out.", "A stack has a gap if r²SCAN gives it over 0.3 eV at its one k-point. The others are averaged in, and the mean is unsound if they are the majority.", "By our own rule, a cell is partly crystallised if its cations' strongest Bragg peak is over half a perfect crystal's. Glassy ones have 0.15 to 0.4 of it, and some lie between.", "The hybrid's gaps of these glasses can miss those of real films by about 2 eV either way. Silica's is 9.9 eV against a measured 8.9 (Afanas'ev and Stesmans, 2000)."], "caution": "Some of these results are doubtful; see the notes after them.", "against_photoemission": "In this design's mean, the insulator's conduction edge over the channel's valence edge is 0.39 eV above one group's measured value, and the barrier for holes is 0.81 eV above what follows from that group's gap of the insulator.", "this_stack": {"electron_barrier_ev": 3.756, "hole_barrier_ev": 3.477, "r2scan_gap_at_one_k_point_ev": 0.988}, "mean_of_all_stacks": {"electron_barrier_ev": 3.418, "hole_barrier_ev": 3.815, "percent_with_a_gap": 100.0}, "partly_crystallised": false, "strongest_bragg_peak_of_the_cations": 0.141, "mean_atom_of_the_channel_faces": {"bonds_to_insulator_anions": 2.312, "bonds_to_insulator_cations": 0.562, "bonds_along_the_face": 0.0, "share_with_under_four_bonds": 0.062}, "largest_force_left_ev_angstrom": 0.104, "quench_ps": 14.4, "structure_from_learned_potential": {"lattice_angstrom": [[13.113, 0.0, 0.0], [0.0, 13.113, 0.0], [0.0, 0.0, 34.489]], "sites_fractional": [["In", 0.9785, 0.9956, 0.4757], ["In", 0.2851, 0.2339, 0.5013], ["In", 0.9787, 0.4841, 0.4677], ["In", 0.2847, 0.7824, 0.457], ["In", 0.4927, 0.9786, 0.4623], ["In", 0.7827, 0.2734, 0.467], ["In", 0.477, 0.4889, 0.4803], ["In", 0.7938, 0.768, 0.4836], ["Sb", 0.137, 0.3629, 0.4351], ["Sb", 0.3737, 0.1394, 0.4326], ["Sb", 0.122, 0.89, 0.4267], ["Sb", 0.3778, 0.6138, 0.4242], ["Sb", 0.6276, 0.3901, 0.4296], ["Sb", 0.8796, 0.1262, 0.421], ["Sb", 0.6456, 0.8644, 0.4269], ["Sb", 0.874, 0.6344, 0.4265], ["In", 0.0121, 0.2598, 0.3806], ["In", 0.2563, 0.0119, 0.3808], ["In", 0.0043, 0.7543, 0.3799], ["In", 0.2372, 0.4875, 0.3806], ["In", 0.5051, 0.2583, 0.3825], ["In", 0.7482, 0.9992, 0.3785], ["In", 0.5087, 0.7524, 0.3804], ["In", 0.7497, 0.5047, 0.3795], ["Sb", 0.125, 0.125, 0.3327], ["Sb", 0.375, 0.375, 0.3327], ["Sb", 0.125, 0.625, 0.3327], ["Sb", 0.375, 0.875, 0.3327], ["Sb", 0.625, 0.125, 0.3327], ["Sb", 0.875, 0.375, 0.3327], ["Sb", 0.625, 0.625, 0.3327], ["Sb", 0.875, 0.875, 0.3327], ["In", 0.0, 0.0, 0.2852], ["In", 0.25, 0.25, 0.2852], ["In", 0.0, 0.5, 0.2852], ["In", 0.25, 0.75, 0.2852], ["In", 0.5, 0.0, 0.2852], ["In", 0.75, 0.25, 0.2852], ["In", 0.5, 0.5, 0.2852], ["In", 0.75, 0.75, 0.2852], ["Sb", 0.125, 0.375, 0.2376], ["Sb", 0.375, 0.125, 0.2376], ["Sb", 0.125, 0.875, 0.2376], ["Sb", 0.375, 0.625, 0.2376], ["Sb", 0.625, 0.375, 0.2376], ["Sb", 0.875, 0.125, 0.2376], ["Sb", 0.625, 0.875, 0.2376], ["Sb", 0.875, 0.625, 0.2376], ["In", 0.0, 0.25, 0.1901], ["In", 0.25, 0.0, 0.1901], ["In", 0.0, 0.75, 0.1901], ["In", 0.25, 0.5, 0.1901], ["In", 0.5, 0.25, 0.1901], ["In", 0.75, 0.0, 0.1901], ["In", 0.5, 0.75, 0.1901], ["In", 0.75, 0.5, 0.1901], ["Sb", 0.125, 0.125, 0.1426], ["Sb", 0.375, 0.375, 0.1426], ["Sb", 0.125, 0.625, 0.1426], ["Sb", 0.375, 0.875, 0.1426], ["Sb", 0.625, 0.125, 0.1426], ["Sb", 0.875, 0.375, 0.1426], ["Sb", 0.625, 0.625, 0.1426], ["Sb", 0.875, 0.875, 0.1426], ["In", 0.9937, 0.0106, 0.0963], ["In", 0.2412, 0.2586, 0.0937], ["In", 0.0006, 0.5019, 0.0963], ["In", 0.2537, 0.7444, 0.0973], ["In", 0.5, 0.0035, 0.0936], ["In", 0.7528, 0.2461, 0.0963], ["In", 0.4826, 0.5123, 0.0952], ["In", 0.7515, 0.7474, 0.0965], ["Sb", 0.097, 0.3716, 0.0443], ["Sb", 0.3797, 0.1418, 0.0503], ["Sb", 0.1306, 0.8835, 0.0568], ["Sb", 0.3492, 0.6185, 0.0421], ["Sb", 0.6104, 0.3697, 0.0574], ["Sb", 0.8739, 0.1295, 0.0448], ["Sb", 0.6337, 0.8729, 0.0496], ["Sb", 0.8827, 0.6333, 0.0482], ["In", 0.9578, 0.2645, 0.988], ["In", 0.2755, 0.9873, 0.0125], ["In", 0.9751, 0.8065, 0.0112], ["In", 0.191, 0.5099, 0.9931], ["In", 0.538, 0.233, 0.0022], ["In", 0.7547, 0.996, 0.9993], ["In", 0.4765, 0.7716, 0.0111], ["In", 0.7555, 0.4787, 0.0192], ["O", 0.1843, 0.987, 0.7159], ["Al", 0.6989, 0.1064, 0.7547], ["O", 0.4378, 0.2608, 0.954], ["Al", 0.5409, 0.5753, 0.9557], ["O", 0.1415, 0.3568, 0.7218], ["O", 0.0142, 0.4096, 0.5876], ["O", 0.4832, 0.0668, 0.9322], ["O", 0.8207, 0.88, 0.7223], ["Al", 0.8387, 0.0244, 0.8193], ["O", 0.9762, 0.5264, 0.5291], ["Al", 0.0268, 0.1856, 0.8249], ["O", 0.9275, 0.1149, 0.8023], ["Al", 0.0784, 0.4719, 0.7042], ["Al", 0.3195, 0.4681, 0.7871], ["Al", 0.7043, 0.3202, 0.7517], ["O", 0.0366, 0.8286, 0.7184], ["O", 0.9934, 0.6983, 0.9062], ["Al", 0.2051, 0.3061, 0.9265], ["O", 0.1355, 0.6889, 0.7943], ["Al", 0.3558, 0.0788, 0.5799], ["Al", 0.5463, 0.9961, 0.7002], ["O", 0.6132, 0.619, 0.8145], ["O", 0.1569, 0.1334, 0.5171], ["Al", 0.8004, 0.0048, 0.7014], ["Al", 0.4059, 0.9585, 0.9455], ["O", 0.1451, 0.3591, 0.8837], ["O", 0.6893, 0.2457, 0.5113], ["Al", 0.5998, 0.3544, 0.6247], ["Al", 0.9634, 0.1262, 0.672], ["O", 0.8703, 0.242, 0.9283], ["O", 0.0992, 0.1335, 0.6596], ["O", 0.2191, 0.4798, 0.5845], ["O", 0.6783, 0.8049, 0.525], ["O", 0.493, 0.7011, 0.9559], ["O", 0.0072, 0.1678, 0.7203], ["O", 0.4344, 0.3568, 0.5075], ["Al", 0.4827, 0.1721, 0.6507], ["O", 0.7403, 0.3837, 0.7109], ["O", 0.4484, 0.4672, 0.7761], ["O", 0.9373, 0.6157, 0.8305], ["Al", 0.3265, 0.4516, 0.5521], ["Al", 0.1272, 0.1075, 0.7092], ["O", 0.8193, 0.1223, 0.7337], ["Al", 0.617, 0.7045, 0.7684], ["O", 0.1273, 0.1225, 0.843], ["Al", 0.1931, 0.0166, 0.8304], ["O", 0.7658, 0.0148, 0.6482], ["Al", 0.9329, 0.8562, 0.6897], ["O", 0.9182, 0.866, 0.6362], ["Al", 0.7345, 0.1391, 0.629], ["Al", 0.4933, 0.2421, 0.7349], ["Al", 0.717, 0.2679, 0.5581], ["Al", 0.1709, 0.457, 0.8506], ["O", 0.7501, 0.5591, 0.6946], ["Al", 0.616, 0.1014, 0.9459], ["Al", 0.989, 0.9339, 0.9416], ["Al", 0.1109, 0.7335, 0.9305], ["O", 0.296, 0.4838, 0.8369], ["O", 0.8811, 0.4249, 0.6489], ["Al", 0.2555, 0.2871, 0.7369], ["Al", 0.6354, 0.4781, 0.7036], ["Al", 0.4156, 0.8961, 0.5367], ["O", 0.2163, 0.7636, 0.9053], ["O", 0.3995, 0.8578, 0.9118], ["Al", 0.0629, 0.6055, 0.8192], ["Al", 0.1906, 0.0584, 0.9179], ["O", 0.4108, 0.5535, 0.5378], ["O", 0.4622, 0.4806, 0.9707], ["Al", 0.4634, 0.6551, 0.5669], ["O", 0.6671, 0.0182, 0.7192], ["Al", 0.8009, 0.9155, 0.611], ["Al", 0.7413, 0.6903, 0.6882], ["O", 0.1275, 0.5716, 0.7274], ["O", 0.6057, 0.5743, 0.9092], ["O", 0.5923, 0.1138, 0.6297], ["O", 0.3609, 0.3924, 0.9014], ["O", 0.3909, 0.8645, 0.4845], ["Al", 0.3912, 0.3868, 0.9499], ["O", 0.3726, 0.2992, 0.7148], ["Al", 0.3835, 0.6353, 0.6609], ["O", 0.3089, 0.4009, 0.6529], ["Al", 0.9812, 0.4912, 0.6244], ["O", 0.2804, 0.0063, 0.9516], ["O", 0.2601, 0.183, 0.9181], ["O", 0.092, 0.485, 0.6532], ["O", 0.7474, 0.8104, 0.9176], ["O", 0.627, 0.2141, 0.7476], ["O", 0.8757, 0.9612, 0.5707], ["O", 0.0265, 0.1539, 0.5847], ["O", 0.7809, 0.7223, 0.855], ["Al", 0.8972, 0.7368, 0.622], ["O", 0.9023, 0.9299, 0.9834], ["O", 0.8769, 0.3802, 0.4947], ["Al", 0.3915, 0.8083, 0.7331], ["O", 0.3102, 0.58, 0.7593], ["O", 0.7562, 0.4292, 0.9174], ["Al", 0.4547, 0.7353, 0.908], ["Al", 0.4455, 0.5811, 0.7437], ["O", 0.9298, 0.116, 0.516], ["O", 0.8187, 0.3568, 0.9873], ["O", 0.4304, 0.7768, 0.5572], ["O", 0.113, 0.5981, 0.9494], ["O", 0.7621, 0.1483, 0.578], ["O", 0.5284, 0.964, 0.5215], ["Al", 0.1452, 0.8699, 0.7401], ["O", 0.2249, 0.1569, 0.7405], ["O", 0.5449, 0.3731, 0.7141], ["O", 0.6555, 0.7531, 0.7202], ["O", 0.8278, 0.3437, 0.5731], ["Al", 0.1357, 0.1574, 0.6112], ["Al", 0.7204, 0.5531, 0.9323], ["O", 0.9158, 0.8615, 0.5001], ["O", 0.4909, 0.3079, 0.6486], ["O", 0.9561, 0.4488, 0.7217], ["O", 0.8085, 0.6569, 0.5343], ["O", 0.4211, 0.6161, 0.8861], ["O", 0.5914, 0.5594, 0.7447], ["O", 0.6806, 0.9255, 0.8634], ["O", 0.0676, 0.0381, 0.934], ["O", 0.0286, 0.271, 0.7856], ["Al", 0.4327, 0.132, 0.8199], ["O", 0.1187, 0.571, 0.8676], ["O", 0.7105, 0.2815, 0.6332], ["O", 0.6091, 0.0897, 0.9969], ["Al", 0.1374, 0.3703, 0.5663], ["Al", 0.3976, 0.4872, 0.8702], ["O", 0.5575, 0.7448, 0.8744], ["O", 0.0448, 0.3113, 0.5311], ["O", 0.9655, 0.4529, 0.9009], ["Al", 0.1999, 0.6575, 0.752], ["O", 0.6522, 0.2329, 0.9452], ["Al", 0.2845, 0.8526, 0.8807], ["O", 0.7096, 0.0554, 0.8012], ["O", 0.721, 0.0196, 0.9381], ["O", 0.4482, 0.9879, 0.5924], ["O", 0.7656, 0.2777, 0.8595], ["Al", 0.5691, 0.4917, 0.7969], ["O", 0.6479, 0.8386, 0.79], ["Al", 0.6544, 0.9362, 0.5336], ["Al", 0.9668, 0.8772, 0.5483], ["O", 0.5924, 0.3158, 0.5745], ["O", 0.6591, 0.3924, 0.7918], ["O", 0.4436, 0.2028, 0.7789], ["O", 0.568, 0.917, 0.6576], ["O", 0.6118, 0.4793, 0.6448], ["Al", 0.323, 0.3011, 0.6176], ["Al", 0.0362, 0.5698, 0.9067], ["Al", 0.0364, 0.1791, 0.5359], ["O", 0.8284, 0.6062, 0.9119], ["O", 0.5024, 0.8857, 0.7216], ["Al", 0.5672, 0.9828, 0.6134], ["Al", 0.2215, 0.5009, 0.6356], ["Al", 0.7119, 0.7179, 0.5614], ["O", 0.1943, 0.2791, 0.6016], ["Al", 0.9359, 0.3923, 0.5424], ["Al", 0.5533, 0.6086, 0.862], ["O", 0.2592, 0.3834, 0.964], ["O", 0.4279, 0.7431, 0.6855], ["O", 0.3424, 0.8437, 0.8364], ["Al", 0.0157, 0.3253, 0.9008], ["O", 0.9722, 0.7563, 0.5698], ["O", 0.3157, 0.056, 0.81], ["O", 0.8482, 0.9018, 0.8038], ["O", 0.8722, 0.1954, 0.6459], ["O", 0.4111, 0.9068, 0.9925], ["O", 0.1625, 0.9549, 0.7861], ["Al", 0.9297, 0.6331, 0.5544], ["Al", 0.8435, 0.4893, 0.884], ["O", 0.2217, 0.9733, 0.8782], ["O", 0.8659, 0.7207, 0.6738], ["Al", 0.7826, 0.9495, 0.9002], ["O", 0.2505, 0.7779, 0.7356], ["Al", 0.4257, 0.3973, 0.6849], ["O", 0.369, 0.1713, 0.6236], ["O", 0.2444, 0.3568, 0.7808], ["O", 0.7725, 0.6928, 0.775], ["O", 0.2369, 0.3701, 0.528], ["O", 0.4874, 0.1228, 0.6985], ["O", 0.4716, 0.7109, 0.7597], ["Al", 0.8419, 0.3144, 0.6242], ["Al", 0.1842, 0.0183, 0.544], ["Al", 0.5879, 0.603, 0.6246], ["O", 0.2191, 0.068, 0.5909], ["Al", 0.8109, 0.6317, 0.8181], ["O", 0.9333, 0.0037, 0.6871], ["O", 0.0773, 0.9444, 0.5348], ["Al", 0.3916, 0.9336, 0.807], ["O", 0.9263, 0.604, 0.6065], ["Al", 0.6297, 0.9523, 0.8167], ["O", 0.4309, 0.5352, 0.6935], ["Al", 0.4035, 0.1783, 0.914], ["O", 0.0642, 0.8286, 0.9606], ["O", 0.4336, 0.1768, 0.8662], ["O", 0.6312, 0.6998, 0.6545], ["Al", 0.8492, 0.1926, 0.8803], ["O", 0.2599, 0.6174, 0.6502], ["O", 0.8187, 0.2902, 0.7781], ["Al", 0.7822, 0.8307, 0.7695], ["O", 0.356, 0.9298, 0.7584], ["O", 0.6667, 0.5641, 0.9782], ["Al", 0.7669, 0.3587, 0.8208], ["O", 0.776, 0.7751, 0.601], ["Al", 0.679, 0.794, 0.8739], ["Al", 0.8439, 0.4616, 0.6973], ["O", 0.9098, 0.8882, 0.9034], ["Al", 0.8641, 0.7463, 0.8983], ["O", 0.9694, 0.2446, 0.865], ["O", 0.3963, 0.3668, 0.5825], ["Al", 0.2608, 0.0271, 0.758], ["O", 0.8328, 0.0608, 0.8705], ["O", 0.3959, 0.1811, 0.5463], ["O", 0.7935, 0.4876, 0.8371], ["O", 0.7412, 0.013, 0.5107], ["O", 0.6713, 0.9443, 0.5853], ["O", 0.5165, 0.4815, 0.8467], ["O", 0.6068, 0.6381, 0.5747], ["Al", 0.9186, 0.1966, 0.7594], ["Al", 0.8251, 0.0659, 0.5433], ["O", 0.0733, 0.2881, 0.9446], ["O", 0.5043, 0.0039, 0.8168], ["Al", 0.1038, 0.3746, 0.7721], ["Al", 0.7601, 0.3116, 0.9429], ["Al", 0.4724, 0.293, 0.5497], ["Al", 0.5571, 0.7962, 0.6853], ["O", 0.3123, 0.9844, 0.5392], ["O", 0.455, 0.6167, 0.6174], ["O", 0.0937, 0.4686, 0.8081]]}, "structure_after_r2scan": {"lattice_angstrom": [[13.113, 0.0, 0.0], [0.0, 13.113, 0.0], [0.0, 0.0, 34.489]], "sites_fractional": [["In", 0.9801, 0.9785, 0.4756], ["In", 0.2826, 0.2187, 0.4998], ["In", 0.9771, 0.4705, 0.4675], ["In", 0.2835, 0.7704, 0.4587], ["In", 0.4932, 0.9669, 0.4622], ["In", 0.7786, 0.2615, 0.4653], ["In", 0.4738, 0.4721, 0.4803], ["In", 0.7909, 0.7546, 0.4828], ["Sb", 0.1366, 0.3549, 0.4346], ["Sb", 0.3772, 0.1287, 0.4324], ["Sb", 0.1255, 0.8813, 0.4262], ["Sb", 0.3761, 0.6034, 0.4251], ["Sb", 0.6285, 0.385, 0.4293], ["Sb", 0.8823, 0.1158, 0.4217], ["Sb", 0.6458, 0.8569, 0.4258], ["Sb", 0.8775, 0.625, 0.4264], ["In", 0.0079, 0.2549, 0.3808], ["In", 0.2552, 0.0087, 0.3807], ["In", 0.0025, 0.7509, 0.3797], ["In", 0.2336, 0.484, 0.3805], ["In", 0.503, 0.2549, 0.3826], ["In", 0.7462, 0.9972, 0.3786], ["In", 0.5036, 0.7468, 0.3809], ["In", 0.7484, 0.5032, 0.3794], ["Sb", 0.125, 0.125, 0.3327], ["Sb", 0.375, 0.375, 0.3327], ["Sb", 0.125, 0.625, 0.3327], ["Sb", 0.375, 0.875, 0.3327], ["Sb", 0.625, 0.125, 0.3327], ["Sb", 0.875, 0.375, 0.3327], ["Sb", 0.625, 0.625, 0.3327], ["Sb", 0.875, 0.875, 0.3327], ["In", 0.0, 0.0, 0.2852], ["In", 0.25, 0.25, 0.2852], ["In", 0.0, 0.5, 0.2852], ["In", 0.25, 0.75, 0.2852], ["In", 0.5, 0.0, 0.2852], ["In", 0.75, 0.25, 0.2852], ["In", 0.5, 0.5, 0.2852], ["In", 0.75, 0.75, 0.2852], ["Sb", 0.125, 0.375, 0.2376], ["Sb", 0.375, 0.125, 0.2376], ["Sb", 0.125, 0.875, 0.2376], ["Sb", 0.375, 0.625, 0.2376], ["Sb", 0.625, 0.375, 0.2376], ["Sb", 0.875, 0.125, 0.2376], ["Sb", 0.625, 0.875, 0.2376], ["Sb", 0.875, 0.625, 0.2376], ["In", 0.0, 0.25, 0.1901], ["In", 0.25, 0.0, 0.1901], ["In", 0.0, 0.75, 0.1901], ["In", 0.25, 0.5, 0.1901], ["In", 0.5, 0.25, 0.1901], ["In", 0.75, 0.0, 0.1901], ["In", 0.5, 0.75, 0.1901], ["In", 0.75, 0.5, 0.1901], ["Sb", 0.125, 0.125, 0.1426], ["Sb", 0.375, 0.375, 0.1426], ["Sb", 0.125, 0.625, 0.1426], ["Sb", 0.375, 0.875, 0.1426], ["Sb", 0.625, 0.125, 0.1426], ["Sb", 0.875, 0.375, 0.1426], ["Sb", 0.625, 0.625, 0.1426], ["Sb", 0.875, 0.875, 0.1426], ["In", 0.9966, 0.0086, 0.096], ["In", 0.2464, 0.253, 0.0936], ["In", 0.0011, 0.5018, 0.0962], ["In", 0.2551, 0.7423, 0.0966], ["In", 0.5029, 0.9998, 0.0935], ["In", 0.7541, 0.2443, 0.0961], ["In", 0.4882, 0.5069, 0.0947], ["In", 0.7526, 0.7457, 0.0959], ["Sb", 0.1043, 0.3708, 0.0456], ["Sb", 0.3837, 0.1369, 0.0479], ["Sb", 0.1341, 0.8822, 0.055], ["Sb", 0.3546, 0.6146, 0.0416], ["Sb", 0.6141, 0.3655, 0.0543], ["Sb", 0.8725, 0.1234, 0.0444], ["Sb", 0.6349, 0.8693, 0.0476], ["Sb", 0.8826, 0.6297, 0.0466], ["In", 0.9631, 0.2665, 0.9934], ["In", 0.2837, 0.9778, 0.0099], ["In", 0.978, 0.8, 0.0106], ["In", 0.2048, 0.5011, 0.9933], ["In", 0.543, 0.2265, 0.9992], ["In", 0.7584, 0.9882, 0.9969], ["In", 0.4842, 0.7609, 0.0078], ["In", 0.7613, 0.4729, 0.0157], ["O", 0.1786, 0.9682, 0.7149], ["Al", 0.6959, 0.09, 0.7527], ["O", 0.4421, 0.2515, 0.9512], ["Al", 0.5474, 0.5623, 0.9523], ["O", 0.1389, 0.3406, 0.7216], ["O", 0.0107, 0.3911, 0.5864], ["O", 0.49, 0.0584, 0.9302], ["O", 0.8163, 0.8624, 0.7205], ["Al", 0.8384, 0.0105, 0.8173], ["O", 0.9743, 0.5096, 0.5284], ["Al", 0.0261, 0.172, 0.8225], ["O", 0.9256, 0.1017, 0.8], ["Al", 0.0713, 0.4524, 0.7038], ["Al", 0.3175, 0.4498, 0.7862], ["Al", 0.7017, 0.3025, 0.7496], ["O", 0.0316, 0.8091, 0.7177], ["O", 0.0028, 0.6843, 0.9062], ["Al", 0.1988, 0.2887, 0.9294], ["O", 0.1267, 0.6663, 0.7952], ["Al", 0.3521, 0.0602, 0.5783], ["Al", 0.5425, 0.9767, 0.6991], ["O", 0.6115, 0.6082, 0.8099], ["O", 0.1538, 0.116, 0.5155], ["Al", 0.7972, 0.9877, 0.6998], ["Al", 0.4154, 0.9483, 0.9432], ["O", 0.1436, 0.3381, 0.886], ["O", 0.6875, 0.2254, 0.5093], ["Al", 0.595, 0.3357, 0.6225], ["Al", 0.9595, 0.1085, 0.6707], ["O", 0.8793, 0.238, 0.9228], ["O", 0.096, 0.1144, 0.6582], ["O", 0.2126, 0.462, 0.5841], ["O", 0.6741, 0.786, 0.5237], ["O", 0.5012, 0.6893, 0.9528], ["O", 0.0036, 0.151, 0.7184], ["O", 0.4347, 0.3341, 0.5037], ["Al", 0.4794, 0.1529, 0.649], ["O", 0.7328, 0.3631, 0.7075], ["O", 0.4452, 0.45, 0.774], ["O", 0.9392, 0.5807, 0.8391], ["Al", 0.3195, 0.4367, 0.5524], ["Al", 0.1226, 0.0891, 0.708], ["O", 0.8158, 0.1068, 0.7314], ["Al", 0.6045, 0.6937, 0.7668], ["O", 0.1268, 0.1073, 0.8395], ["Al", 0.1906, 0.9994, 0.8291], ["O", 0.7616, 0.9958, 0.6466], ["Al", 0.9285, 0.8376, 0.6888], ["O", 0.9142, 0.8464, 0.6354], ["Al", 0.7301, 0.1194, 0.6272], ["Al", 0.4894, 0.2246, 0.7331], ["Al", 0.7129, 0.2477, 0.5563], ["Al", 0.1765, 0.4335, 0.8533], ["O", 0.7431, 0.5396, 0.6925], ["Al", 0.6234, 0.0956, 0.943], ["Al", 0.9933, 0.9232, 0.9402], ["Al", 0.1175, 0.7223, 0.9313], ["O", 0.2969, 0.4675, 0.8356], ["O", 0.874, 0.4059, 0.6462], ["Al", 0.2521, 0.2683, 0.7359], ["Al", 0.6286, 0.4587, 0.7015], ["Al", 0.4162, 0.8828, 0.5373], ["O", 0.2242, 0.753, 0.9068], ["O", 0.4087, 0.8478, 0.9093], ["Al", 0.0669, 0.581, 0.8236], ["Al", 0.1954, 0.0446, 0.9168], ["O", 0.4058, 0.5353, 0.5369], ["O", 0.4657, 0.4709, 0.9685], ["Al", 0.4599, 0.638, 0.5656], ["O", 0.6633, 0.0006, 0.7176], ["Al", 0.798, 0.8961, 0.6101], ["Al", 0.7364, 0.6711, 0.6878], ["O", 0.1188, 0.5511, 0.7282], ["O", 0.6093, 0.5601, 0.9051], ["O", 0.5874, 0.0942, 0.6272], ["O", 0.3667, 0.3869, 0.8993], ["O", 0.3943, 0.8516, 0.4835], ["Al", 0.3936, 0.3773, 0.9475], ["O", 0.3674, 0.2789, 0.7124], ["Al", 0.3766, 0.6172, 0.6592], ["O", 0.3049, 0.3818, 0.6508], ["Al", 0.9768, 0.4717, 0.6235], ["O", 0.2884, 0.9925, 0.949], ["O", 0.2611, 0.1703, 0.9189], ["O", 0.0865, 0.4652, 0.6528], ["O", 0.7539, 0.7994, 0.9147], ["O", 0.6231, 0.1972, 0.7458], ["O", 0.8729, 0.9416, 0.5697], ["O", 0.0238, 0.1372, 0.5835], ["O", 0.7917, 0.7107, 0.8518], ["Al", 0.8928, 0.7172, 0.6216], ["O", 0.9047, 0.9207, 0.9814], ["O", 0.8747, 0.3664, 0.4931], ["Al", 0.3836, 0.7899, 0.7313], ["O", 0.3038, 0.5605, 0.7578], ["O", 0.7694, 0.4197, 0.9098], ["Al", 0.4635, 0.7252, 0.9049], ["Al", 0.4388, 0.5623, 0.7415], ["O", 0.928, 0.0971, 0.5152], ["O", 0.8258, 0.3532, 0.9828], ["O", 0.4284, 0.7593, 0.5547], ["O", 0.1219, 0.5881, 0.9511], ["O", 0.7579, 0.1279, 0.5761], ["O", 0.5287, 0.9505, 0.5208], ["Al", 0.1393, 0.8522, 0.7394], ["O", 0.2207, 0.1381, 0.7392], ["O", 0.5382, 0.3541, 0.7115], ["O", 0.6499, 0.7334, 0.7196], ["O", 0.8246, 0.3229, 0.5708], ["Al", 0.133, 0.1384, 0.6101], ["Al", 0.7267, 0.5374, 0.9265], ["O", 0.9156, 0.8441, 0.4988], ["O", 0.4851, 0.2888, 0.6458], ["O", 0.9475, 0.4299, 0.719], ["O", 0.8055, 0.6391, 0.5331], ["O", 0.4251, 0.6089, 0.8823], ["O", 0.5841, 0.5418, 0.7417], ["O", 0.6856, 0.9122, 0.8606], ["O", 0.073, 0.0262, 0.933], ["O", 0.0269, 0.2561, 0.7829], ["Al", 0.4293, 0.1143, 0.818], ["O", 0.1293, 0.551, 0.8699], ["O", 0.7055, 0.2619, 0.6304], ["O", 0.6157, 0.0856, 0.994], ["Al", 0.1334, 0.3516, 0.5652], ["Al", 0.4006, 0.4794, 0.8675], ["O", 0.5662, 0.7327, 0.8712], ["O", 0.0418, 0.2938, 0.5295], ["O", 0.9722, 0.4416, 0.9019], ["Al", 0.1917, 0.6372, 0.7526], ["O", 0.6624, 0.2259, 0.9412], ["Al", 0.29, 0.8402, 0.8804], ["O", 0.709, 0.0384, 0.7989], ["O", 0.7251, 0.0088, 0.9357], ["O", 0.4445, 0.9657, 0.5892], ["O", 0.7625, 0.259, 0.8545], ["Al", 0.5676, 0.4782, 0.7935], ["O", 0.6507, 0.8199, 0.7886], ["Al", 0.6532, 0.9175, 0.5326], ["Al", 0.965, 0.8583, 0.5475], ["O", 0.5884, 0.2979, 0.5721], ["O", 0.6564, 0.3778, 0.7885], ["O", 0.4388, 0.184, 0.7767], ["O", 0.5618, 0.8979, 0.656], ["O", 0.6053, 0.4605, 0.6427], ["Al", 0.3216, 0.2815, 0.6159], ["Al", 0.0463, 0.5546, 0.9092], ["Al", 0.0336, 0.1617, 0.5349], ["O", 0.8338, 0.5993, 0.9096], ["O", 0.4977, 0.8663, 0.7203], ["Al", 0.5628, 0.9629, 0.6117], ["Al", 0.2154, 0.4813, 0.6352], ["Al", 0.7083, 0.699, 0.5602], ["O", 0.1925, 0.2595, 0.5998], ["Al", 0.9327, 0.3744, 0.5412], ["Al", 0.557, 0.5971, 0.8584], ["O", 0.2624, 0.3709, 0.9631], ["O", 0.421, 0.7253, 0.6838], ["O", 0.3438, 0.8264, 0.8354], ["Al", 0.0059, 0.3063, 0.9031], ["O", 0.9694, 0.7376, 0.5689], ["O", 0.3135, 0.0366, 0.8079], ["O", 0.852, 0.8888, 0.8015], ["O", 0.8674, 0.176, 0.6442], ["O", 0.42, 0.8977, 0.9904], ["O", 0.1589, 0.9355, 0.7852], ["Al", 0.926, 0.6155, 0.5538], ["Al", 0.8631, 0.492, 0.8767], ["O", 0.2238, 0.9593, 0.8768], ["O", 0.8604, 0.7012, 0.6729], ["Al", 0.7873, 0.9372, 0.8983], ["O", 0.2426, 0.7575, 0.7352], ["Al", 0.4201, 0.3784, 0.6829], ["O", 0.3659, 0.1507, 0.6219], ["O", 0.2443, 0.3373, 0.78], ["O", 0.7948, 0.6769, 0.7727], ["O", 0.2336, 0.3545, 0.5268], ["O", 0.4844, 0.1038, 0.6966], ["O", 0.463, 0.6934, 0.758], ["Al", 0.8373, 0.2943, 0.6221], ["Al", 0.1817, 0.0005, 0.5424], ["Al", 0.5826, 0.5852, 0.6235], ["O", 0.2159, 0.0489, 0.5894], ["Al", 0.8194, 0.6157, 0.8162], ["O", 0.9299, 0.9857, 0.6855], ["O", 0.075, 0.9261, 0.5334], ["Al", 0.3898, 0.9154, 0.8048], ["O", 0.9219, 0.5849, 0.6057], ["Al", 0.6297, 0.9357, 0.8147], ["O", 0.4237, 0.5164, 0.6915], ["Al", 0.4046, 0.1667, 0.9126], ["O", 0.0673, 0.8183, 0.9602], ["O", 0.4276, 0.1587, 0.8642], ["O", 0.6254, 0.6817, 0.6537], ["Al", 0.8506, 0.1816, 0.876], ["O", 0.2532, 0.5988, 0.6487], ["O", 0.817, 0.2772, 0.7751], ["Al", 0.7881, 0.8123, 0.7686], ["O", 0.3506, 0.9103, 0.7565], ["O", 0.6738, 0.548, 0.9729], ["Al", 0.7638, 0.3467, 0.8182], ["O", 0.7726, 0.756, 0.5997], ["Al", 0.6883, 0.7804, 0.8707], ["Al", 0.836, 0.4418, 0.6946], ["O", 0.9163, 0.8763, 0.9016], ["Al", 0.8723, 0.7342, 0.8974], ["O", 0.9714, 0.2346, 0.8617], ["O", 0.3917, 0.3485, 0.58], ["Al", 0.2562, 0.0085, 0.7566], ["O", 0.8356, 0.0482, 0.8682], ["O", 0.3914, 0.1631, 0.5449], ["O", 0.7902, 0.4765, 0.8328], ["O", 0.7415, 0.9911, 0.5092], ["O", 0.6681, 0.9243, 0.5842], ["O", 0.5181, 0.4712, 0.8433], ["O", 0.6026, 0.6197, 0.5735], ["Al", 0.9157, 0.1833, 0.7573], ["Al", 0.8233, 0.0463, 0.542], ["O", 0.07, 0.2748, 0.9475], ["O", 0.5032, 0.9859, 0.8138], ["Al", 0.1056, 0.3586, 0.7727], ["Al", 0.7696, 0.3067, 0.9377], ["Al", 0.4685, 0.2751, 0.5474], ["Al", 0.5514, 0.7771, 0.684], ["O", 0.3095, 0.9676, 0.5369], ["O", 0.4496, 0.6, 0.6159], ["O", 0.0963, 0.4469, 0.8108]]}, "definitions": "The barrier for holes is the channel's valence edge less the insulator's, and that for electrons is the insulator's conduction edge less the channel's. By our own rule, the glass's valence edge passes over one filled level for every 20 anions, which in oxides usually puts it 0.2 to 0.7 eV under the highest, and with nitrogen can put it further. Its conduction edge passes over up to as many empty levels that are spread over fewer than ten atoms.", "notes_on_the_results": {"caveats": ["The channel has next to no gap in this calculation, and any that the real one has would lower the barrier for electrons."]}, "run_times": ["r²SCAN and HSE06 on the channel's crystal in our DFT code (8 atoms): 59 s on 16 vCPUs (AMD EPYC).", "melt, quench and vibrations of the glass with PET-MAD, 6 runs (125 atoms): 1,840 to 2,189 s each on 4 vCPUs (Intel Xeon).", "r²SCAN relaxation of the glass in our DFT code, 6 runs (125 atoms): 111 to 282 s each on 16 vCPUs (AMD EPYC, Intel Xeon).", "levels of the glass in our DFT code, once with HSE06 and twice with dielectric-dependent PBE0, 6 runs (125 atoms): 141 to 354 s each on 16 vCPUs (AMD EPYC, Intel Xeon).", "melt and quench of the insulator on the channel with PET-MAD, 10 runs (315 atoms): 765 to 2,142 s each on 16 vCPUs (AMD EPYC, Intel Xeon).", "r²SCAN relaxation of the stack in our DFT code, 10 runs (315 atoms): 321 to 1,099 s each on 16 vCPUs (AMD EPYC, Intel Xeon)."]}